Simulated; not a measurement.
{"formula": "Ta5Ru6Ge", "space_group": "Immm", "property": "orbital make-up of the electronic states", "method": {"name": "r²SCAN, with Löwdin's projections of the states", "program": "our DFT code", "known_error": "In our tests on 61 crystals, our DFT code and VASP agreed within 0.05 eV on a centre and 1 point on a share nine times in ten, but another choice of orbitals often changes a share by 10 to 60% of itself, and typically moves a centre by 0.1 eV, or by 0.3 for an early metal's d and 0.7 for a metal's p."}, "notes": ["Our DFT code projects the states on free atoms' orbitals, made orthogonal by Löwdin's method, and our own script averages over energy, so counts and shares are approximate.", "A shell's centre is the mean energy of the middle 80% of its filled states, over all its element's atoms, and its marks are the means around their 10% and 90% points. Its count includes its share of the bonds, so a formally empty shell has one too.", "Energies are from the Fermi level, and states are counted down to −12 eV, or −17 for Ta 5d, Ge 4s and Ge 4p. A shell may have gaps between its marks, so its centre is a mean and needn't be a level. Weight in a distant band can pull a mark far out, and the centre too.", "Densities of states are of both spins, and are converged to about 5%, except beside narrow peaks and in dips. Those at the Fermi level are averaged over about 0.1 eV, so beside a steep edge they take in its tail.", "The rest of the states lies in shells that aren't named, such as most elements' outer s, or in no orbital, as between the atoms. Most metals' empty p shells aren't projected on, so their neighbours' counts and shares take in part of that weight.", "These states are calculated without spin–orbit coupling, which would split Ta 5d."], "values": {"filled_shells": {"Ta 5d": {"electrons_per_atom": 3.8, "centre_eV": -3.14, "lower_mark_eV": -5.3, "upper_mark_eV": -0.6}, "Ru 4d": {"electrons_per_atom": 7.3, "centre_eV": -3.06, "lower_mark_eV": -5.2, "upper_mark_eV": -1.1}, "Ge 4s": {"electrons_per_atom": 1.3, "centre_eV": -10.0, "lower_mark_eV": -10.8, "upper_mark_eV": -3.6}, "Ge 4p": {"electrons_per_atom": 2.9, "centre_eV": -4.57, "lower_mark_eV": -6.5, "upper_mark_eV": -1.2}}, "states_at_the_fermi_level_per_eV_per_atom": 0.78, "mean_states_per_eV_per_atom_in_ranges_from_the_fermi_level": {"−1.5 to 0 eV": 0.67, "−0.3 to 0 eV": 0.68, "0 to 0.3 eV": 0.57, "0 to 1.5 eV": 0.74}, "shares_at_the_fermi_level_percent": {"Ta 5d": 44, "Ru 4d": 41, "Ge 4p": 3, "Ge 4s": 1, "the rest": 10}, "states_at_the_fermi_level_per_eV_per_atom_of_its_element": {"Ta 5d": 0.83, "Ru 4d": 0.65, "Ge 4s": 0.076, "Ge 4p": 0.31}}, "structure": {"cell": {"a": 4.293, "b": 6.711, "c": 12.769}, "sites": [["Ta", "2a", 0, 0, 0], ["Ta", "4i", 0, 0, 0.3267], ["Ta", "4j", 0.5, 0, 0.1515], ["Ru", "4h", 0, 0.2229, 0.5], ["Ru", "8l", 0, 0.2662, 0.1672], ["Ge", "2d", 0.5, 0, 0.5]], "relaxed_in": "r²SCAN", "starting_structure": "a calculated one from the Alexandria database"}, "ground_state": {"method": "r²SCAN", "program": "our DFT code", "energy_above_hull_meV_per_atom": 24, "magnetic_order": "none"}, "notes_on_the_results": {"notes": ["Within 1.5 eV of the Fermi level the density of states, per eV and atom and averaged over about 0.1 eV, is highest (1.25) at +1.35 eV. Within 1.5 eV of the Fermi level it is lowest (0.40) at +0.55 eV."]}, "run_times": {"this_property": ["Our DFT code, r²SCAN single point with density of states (12 atoms, 9×9×9 k-mesh, 16×16×16 k-mesh for the density of states): 63 s on 16 vCPUs (AMD EPYC)."]}}